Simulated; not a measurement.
{"material": "amorphous Y₂O₃", "defect": "interstitial Mg", "method": "These results are calculated by density functional theory, in the hybrid HSE06 unless a key names another functional. The film is modelled by 6 periodic cells, with no surface, which were chosen from 12 for a low energy and a wide gap. First the learned potential PET-MAD-S 1.6 quenched them from the melt at about 600 K/ps, with springs to keep hot anions from pairing. r²SCAN then aged each by keeping whichever of over 100 local disturbances lowered it, and r²SCAN+rVV10 relaxed it to zero stress. Plain r²SCAN then relaxed its atoms once more. Each site is a random hollow of a cell. The film only relaxes about the defect, and isn't melted or annealed with it, so an impurity that was there during growth may be bonded otherwise. The search can move the defect by a bond or more, and to another place at each charge. Our plane-wave PAW DFT code relaxed each charge at fixed volume and spin, first in r²SCAN (500 eV) from distorted starts and from the neighbouring charges' structures, and then in HSE06 (450 eV) from the best of those, at the k-point (¼, ¼, ¼), with Γ too for the band edges. Spin–orbit coupling and zero-point motion are left out. Charged cells have Kumagai and Oba's correction, and vertical levels that of Gake et al., both in our own code, with the film's dielectric constants from perturbation theory in r²SCAN, at Γ in one to three of its cells.", "known_error": "In our tests, mostly on vacancies, H and main-group guests in oxides and nitrides, a site's thermodynamic level in HSE06 moved by 0.05 eV in VASP at the same structures (root mean square), by 0.2 in a cell four times as large, and by 0.2 with 60% more starts, which moved a mean of six sites by 0.1. Most hardly moved, and a few by 1 eV or more. Those starts moved HSE06's vertical levels by 0.4 eV, and formation energies in both HSE06 and r²SCAN by 0.2, apart from two sites in Si₃N₄. Where we compared them, HSE06's gaps of such cells lay from about 1.5 eV under measured ones (SiO₂ and AlN) to about 1 over (Nb₂O₅), so whether a level near an edge is in a real film's gap isn't settled.", "check_against_measurements": "In HSE06, eleven vertical levels in amorphous oxides were 0.9 eV from measured absorption, photoemission and detrapping energies (root mean square), which misses our bar of 0.6, though an absorption also has the attraction that these leave out. The error in a change was 1.2 eV, against 2.1 for predicting none. HSE06's thermodynamic levels in two silicate glasses failed against redox potentials in melts: under 80% of pairs were in order, and changes were worse than predicting none. A melt compensates each charge and these cells don't, and the errors follow the defect's charge, by about 1 eV for each unit.", "definitions": "A level is the Fermi level at which two relaxed charges are equal in energy, whatever barrier lies between them. A vertical level keeps the atoms of its first charge, and has no attraction between electron and hole. Each method's edges are its own highest filled and lowest empty levels of the same cell with nothing added. They can be tail states, and they and the film's own traps can lie on the miscoordinated atoms that a fast quench leaves. U is the level at which a charge gains an electron less that at which it loses one. It is given only at sites where every carrier is on or beside the defect, and the spin on the Mg changes in both steps with no bond between anions made or broken, so its mean needn't be the difference of the mean levels. A carrier counts as spread if under about half of it lies in a sphere of 15 atoms' volume. So small a cell can't hold a shallow, hydrogen-like state. A state with no unpaired electron is spin-restricted. Each method has its own state of each charge, which is the lowest that it found, except that one with a spread carrier has to be 0.7 eV lower to count, and one with a carrier trapped elsewhere 0.5 eV. Charges that weren't tried can be lower, as the film itself can trap further carriers. A bond is any contact within 0.45 Å of the covalent radii's sum that no third atom bridges at over 80°. Formation energies have the Fermi level at the method's own valence edge, and exchange atoms with hcp Mg. They leave out what the glass itself gained, where undoing the defect shows a gain. If the Mg held all the change, its formal valence would be the charge. An atom's spin or share is that in its Voronoi cell.", "charges_tried": ["+2", "+1", "0"], "site": "2 of 6", "place_angstrom": [3.65, 5.11, 9.11], "the_host_cells_atoms_by_number_of_bonds_in_r2scan": {"O": {"3": 4, "4": 47, "5": 11, "6": 1}, "Y": {"5": 3, "6": 27, "7": 12}}, "structure_before_relaxing_made_from_the_r2scan_host": {"lattice_angstrom": [[11.455, 0.092, 0.089], [0.092, 11.572, -0.126], [0.09, -0.124, 11.455]], "positions_angstrom": {"O1": [4.15, 7.59, 1.45], "O2": [3.32, 0.15, 6.39], "O3": [8.5, 4.75, 6.51], "O4": [3.83, 10.41, 1.2], "O5": [8.92, -0.12, 9.25], "O6": [6.04, 8.79, 7.03], "O7": [9.26, 0.54, 0.74], "O8": [3.21, 8.21, 4.24], "O9": [7.37, 13.41, 3.68], "O10": [1.26, 9.61, 11.35], "O11": [6.5, 11.57, 6.21], "O12": [5.16, 11.05, 3.72], "O13": [8.3, 5.73, 9.24], "O14": [3.01, 2.7, 5.67], "O15": [9.29, 10.28, 6.3], "O16": [1.17, 6.9, 1.52], "O17": [6.45, 7.54, 3.89], "O18": [9.6, 9.3, 11.13], "O19": [0.4, 8.62, 5.49], "O20": [8.01, 2.88, 9.54], "O21": [9.29, 7.41, 6.0], "O22": [3.98, 9.68, 9.86], "O23": [5.86, 2.96, 6.08], "O24": [5.26, 3.22, 8.71], "O25": [3.63, 4.9, 2.21], "O26": [6.92, 2.19, 1.05], "O27": [11.32, 3.53, 6.54], "O28": [2.97, 9.13, 7.36], "O29": [8.6, 8.38, 8.49], "O30": [8.04, 9.95, 3.77], "O31": [5.69, 5.8, 7.68], "O32": [11.65, 6.33, 7.05], "O33": [6.07, 7.44, 9.97], "O34": [3.59, 5.32, 4.93], "O35": [9.76, 6.69, 3.42], "O36": [2.46, 3.6, 8.33], "O37": [0.7, 0.8, 0.2], "O38": [7.3, 8.3, 1.05], "O39": [4.67, 4.47, 11.12], "O40": [4.44, 2.32, 3.11], "O41": [-0.59, 4.27, 9.55], "O42": [10.25, 3.59, 0.99], "O43": [6.17, 0.18, 9.04], "O44": [7.22, 5.12, 11.94], "O45": [0.8, 5.19, 4.1], "O46": [1.7, 10.59, 3.31], "O47": [2.89, 6.92, 9.91], "O48": [2.9, 0.8, 9.14], "O49": [0.15, 7.43, 9.55], "O50": [6.61, 10.89, 0.46], "O51": [6.46, 4.93, 3.2], "O52": [9.55, 3.8, 3.85], "O53": [9.9, 0.8, 3.59], "O54": [0.5, 0.48, 5.97], "O55": [8.9, 1.73, 6.65], "O56": [0.16, 10.06, 8.44], "O57": [1.88, 4.11, 11.0], "O58": [9.65, 6.49, 0.62], "O59": [10.59, 9.57, 2.28], "O60": [4.03, 1.57, 0.29], "O61": [0.95, 2.18, 3.07], "O62": [2.92, 6.2, 7.37], "O63": [-0.2, 1.56, 8.88], "Y64": [9.75, 3.48, 7.99], "Y65": [6.03, 9.42, 4.78], "Y66": [4.6, 6.49, 3.45], "Y67": [7.4, 3.78, 4.8], "Y68": [0.33, 2.67, 10.79], "Y69": [7.76, 6.56, 2.3], "Y70": [6.23, 4.97, 9.73], "Y71": [1.9, -1.37, 5.56], "Y72": [1.86, 8.81, 9.34], "Y73": [5.47, 3.79, 1.54], "Y74": [1.27, 5.49, 8.82], "Y75": [7.63, 10.21, 7.83], "Y76": [5.14, 0.53, 1.92], "Y77": [10.67, 8.26, 7.6], "Y78": [8.28, 7.58, 10.51], "Y79": [7.5, 0.82, 10.76], "Y80": [4.35, 10.89, 8.0], "Y81": [6.79, 1.95, 7.79], "Y82": [10.51, 11.75, 7.42], "Y83": [4.1, 4.32, 6.89], "Y84": [-0.35, 5.28, 2.22], "Y85": [9.95, 8.81, 4.38], "Y86": [8.99, 4.65, -0.48], "Y87": [1.83, 1.78, 7.3], "Y88": [1.93, 6.74, 5.53], "Y89": [11.24, 8.05, 11.92], "Y90": [11.06, 2.31, 4.8], "Y91": [4.47, 7.55, 8.27], "Y92": [2.95, 5.94, 0.39], "Y93": [11.67, 0.2, 2.39], "Y94": [2.51, 8.91, 2.22], "Y95": [10.78, 11.05, 10.46], "Y96": [3.64, 2.83, 10.08], "Y97": [8.29, 11.86, 4.87], "Y98": [7.64, 6.74, 7.28], "Y99": [2.63, 3.6, 3.69], "Y100": [5.28, 8.99, 0.15], "Y101": [8.83, 2.24, 2.2], "Y102": [10.34, 5.51, 5.44], "Y103": [4.73, 1.3, 5.06], "Y104": [2.81, -0.21, 11.18], "Y105": [8.48, 10.14, 1.53], "Mg106": [3.65, 5.11, 9.11]}}, "gap_in_hse06_ev": 5.22, "gap_in_r2scan_ev": 4.22, "levels": [{"charges": "+2/+1", "above_valence_edge_in_hse06_ev": 4.21, "below_conduction_edge_in_hse06_ev": 1.01, "above_valence_edge_in_r2scan_ev": 3.43}, {"charges": "+1/0", "above_valence_edge_in_hse06_ev": 4.62, "below_conduction_edge_in_hse06_ev": 0.6, "above_valence_edge_in_r2scan_ev": 3.88}], "vertical_levels": [{"from_charge": "+1", "to_charge": "+2", "above_valence_edge_in_hse06_ev": 2.74, "below_conduction_edge_in_hse06_ev": 2.48}, {"from_charge": "0", "to_charge": "+1", "above_valence_edge_in_hse06_ev": 3.43, "below_conduction_edge_in_hse06_ev": 1.79}], "u_by_charge_in_hse06_ev": {"+1": 0.41}, "states_in_hse06": [{"charge": "+2", "unpaired_electrons": 0, "lowest_of_the_charges_tried_at_fermi_levels": "below 4.21 eV", "formation_energy_in_r2scan_ev": -4.06, "correction_included_in_hse06_ev": 0.61, "bonds_of_the_added_Mg": "O at 1.96, O at 1.97, O at 2.01, O at 2.02, O at 2.41 Å", "unpaired_electrons_tried_in_either_method": [0], "starts": {"HSE06": 1, "r²SCAN": 9}, "largest_force_ev_per_angstrom": 0.021, "relaxed_positions_of_atoms_that_moved_over_0.15_angstrom": {"O1": [4.27, 7.55, 1.56], "O3": [8.64, 4.75, 6.41], "O5": [8.76, -0.14, 9.22], "O6": [5.83, 9.07, 7.14], "O8": [3.64, 8.38, 4.38], "O10": [1.1, 9.5, 11.23], "O11": [6.52, 11.67, 6.32], "O14": [3.03, 2.82, 5.82], "O16": [1.37, 7.26, 1.78], "O17": [6.59, 7.55, 3.94], "O19": [0.41, 8.81, 5.42], "O20": [7.86, 2.92, 9.51], "O22": [3.97, 9.53, 9.77], "O24": [5.11, 3.5, 8.54], "O26": [6.76, 2.12, 1.02], "O27": [11.46, 3.64, 6.84], "O28": [2.82, 8.77, 7.31], "O31": [5.76, 5.94, 7.61], "O32": [11.77, 6.47, 6.62], "O34": [3.52, 5.54, 4.96], "O35": [9.89, 6.83, 3.27], "O36": [2.19, 3.42, 9.19], "O39": [4.47, 4.33, 10.99], "O41": [-0.64, 4.13, 9.56], "O42": [10.15, 3.38, 0.92], "O43": [5.75, 0.65, 9.2], "O45": [0.61, 4.61, 3.97], "O47": [3.08, 6.77, 10.09], "O48": [2.84, 0.63, 9.16], "O49": [0.15, 7.16, 9.11], "O52": [9.49, 3.85, 3.71], "O53": [9.95, 0.97, 3.68], "O54": [0.51, 0.65, 6.08], "O57": [1.31, 4.36, 12.08], "O59": [10.49, 9.73, 2.36], "O60": [3.78, 1.41, 0.39], "O61": [1.1, 1.99, 3.24], "O62": [2.92, 5.82, 7.65], "Y65": [5.87, 9.4, 4.76], "Y66": [4.75, 6.5, 3.48], "Y68": [0.57, 2.71, 10.81], "Y71": [1.77, -1.13, 5.57], "Y72": [1.76, 8.53, 9.37], "Y74": [0.78, 5.22, 8.28], "Y77": [10.7, 8.33, 7.45], "Y83": [4.35, 4.43, 6.61], "Y84": [-0.33, 4.97, 2.04], "Y87": [1.8, 1.83, 7.46], "Y88": [2.25, 7.14, 5.83], "Y89": [11.18, 8.12, 12.37], "Y90": [11.15, 2.54, 4.81], "Y91": [4.59, 7.62, 8.39], "Y92": [2.81, 5.98, 0.68], "Y94": [2.73, 8.94, 2.43], "Y96": [4.1, 2.22, 9.99], "Y98": [7.79, 6.63, 7.26], "Y102": [10.36, 5.64, 5.2], "Y104": [2.66, -0.43, 11.18], "Mg106": [3.39, 4.95, 9.4]}}, {"charge": "+1", "unpaired_electrons": 1, "carriers": "on or beside the defect", "lowest_of_the_charges_tried_at_fermi_levels": "above 4.21 eV and below 4.62 eV", "formation_energy_in_r2scan_ev": -0.63, "correction_included_in_hse06_ev": 0.24, "bonds_of_the_added_Mg": "O at 1.98, O at 1.99, O at 2.04, O at 2.05, O at 2.47 Å", "atoms_with_most_spin": [{"atom": "Y70", "spin": 0.27, "from_the_added_atom_angstrom": 2.8, "bonds": "O at 2.26, O at 2.27, O at 2.29, O at 2.29, O at 2.33, O at 2.95 Å"}, {"atom": "Mg106", "spin": 0.24}, {"atom": "Y91", "spin": 0.18, "from_the_added_atom_angstrom": 3.1, "bonds": "O at 2.20, O at 2.27, O at 2.28, O at 2.40, O at 2.46, O at 2.50 Å"}], "unpaired_electrons_tried_in_either_method": [1], "starts": {"HSE06": 1, "r²SCAN": 15}, "largest_force_ev_per_angstrom": 0.008, "relaxed_positions_of_atoms_that_moved_over_0.15_angstrom": {"O3": [8.73, 4.7, 6.44], "O6": [5.78, 9.18, 7.11], "O8": [3.63, 8.37, 4.37], "O10": [1.11, 9.57, 11.21], "O11": [6.58, 11.74, 6.33], "O14": [3.08, 2.82, 5.84], "O16": [1.34, 7.28, 1.8], "O17": [6.54, 7.61, 3.8], "O19": [0.42, 8.74, 5.39], "O22": [3.89, 9.47, 9.77], "O24": [5.22, 3.57, 8.57], "O25": [3.71, 4.89, 2.34], "O26": [6.78, 2.14, 1.02], "O27": [11.54, 3.55, 6.79], "O28": [2.77, 8.79, 7.27], "O31": [5.79, 6.14, 7.13], "O32": [11.74, 6.49, 6.85], "O34": [3.46, 5.52, 4.95], "O36": [2.22, 3.47, 9.23], "O39": [4.41, 4.33, 11.07], "O42": [10.09, 3.38, 0.91], "O43": [5.78, 0.67, 9.18], "O45": [0.61, 4.65, 4.01], "O47": [2.37, 6.56, 10.12], "O49": [-0.12, 7.39, 9.3], "O54": [0.54, 0.63, 6.09], "O57": [1.26, 4.3, 12.22], "O60": [3.82, 1.43, 0.36], "O61": [1.08, 1.98, 3.26], "O62": [2.95, 5.91, 7.64], "Y65": [5.85, 9.39, 4.75], "Y68": [0.56, 2.74, 10.85], "Y70": [6.18, 5.18, 9.89], "Y71": [1.79, -1.16, 5.6], "Y72": [1.72, 8.61, 9.34], "Y74": [0.81, 5.51, 8.66], "Y77": [10.64, 8.4, 7.45], "Y78": [8.48, 7.6, 10.43], "Y83": [4.38, 4.49, 6.63], "Y84": [-0.44, 4.94, 2.1], "Y87": [1.77, 1.95, 7.44], "Y88": [2.19, 7.1, 5.85], "Y89": [11.23, 8.08, 12.22], "Y90": [11.12, 2.49, 4.83], "Y91": [4.61, 7.61, 8.26], "Y92": [2.72, 5.93, 0.73], "Y94": [2.72, 8.94, 2.42], "Y96": [4.12, 2.29, 9.98], "Y98": [7.84, 6.57, 7.26], "Y102": [10.44, 5.61, 5.3], "Y104": [2.67, -0.38, 11.17], "Mg106": [3.42, 5.04, 9.42]}}, {"charge": "0", "unpaired_electrons": 0, "carriers": "on or beside the defect", "lowest_of_the_charges_tried_at_fermi_levels": "above 4.62 eV", "formation_energy_in_r2scan_ev": 3.24, "bonds_of_the_added_Mg": "O at 1.97, O at 2.05, O at 2.07, O at 2.22, Y at 2.83 Å", "other_minima": [{"uncorrected_energy_over_this_in_hse06_ev": -0.18, "unpaired_electrons": 2, "carriers": "some trapped elsewhere in the film"}, {"uncorrected_energy_over_this_in_hse06_ev": 0.18, "unpaired_electrons": 0}], "unpaired_electrons_tried_in_either_method": [0, 2], "starts": {"HSE06": 3, "r²SCAN": 32}, "largest_force_ev_per_angstrom": 0.021, "relaxed_positions_of_atoms_that_moved_over_0.15_angstrom": {"O1": [4.27, 7.51, 1.55], "O3": [8.7, 4.71, 6.45], "O6": [5.8, 9.21, 7.04], "O8": [3.65, 8.37, 4.4], "O10": [1.14, 9.54, 11.1], "O11": [6.57, 11.75, 6.23], "O14": [3.07, 2.86, 5.9], "O16": [1.35, 7.31, 1.9], "O17": [6.54, 7.62, 3.78], "O19": [0.4, 8.79, 5.36], "O20": [8.1, 2.68, 9.54], "O22": [3.86, 9.42, 9.72], "O24": [5.37, 3.44, 8.69], "O25": [3.7, 4.9, 2.46], "O26": [6.79, 2.13, 1.02], "O27": [11.49, 3.61, 6.81], "O28": [2.79, 8.98, 7.2], "O29": [8.53, 8.39, 8.34], "O31": [5.74, 6.18, 6.98], "O32": [11.68, 6.54, 6.81], "O33": [6.27, 7.58, 9.84], "O34": [3.4, 5.54, 5.09], "O36": [2.23, 3.6, 9.17], "O38": [7.38, 8.22, 0.91], "O39": [4.36, 4.32, 11.18], "O41": [-0.7, 4.19, 9.67], "O42": [10.05, 3.35, 0.91], "O43": [6.01, 0.35, 9.06], "O44": [7.07, 5.06, 12.0], "O45": [0.57, 4.61, 4.02], "O47": [1.93, 6.52, 10.36], "O49": [-0.29, 7.43, 9.24], "O52": [9.47, 3.78, 3.72], "O54": [0.52, 0.67, 6.1], "O57": [1.26, 4.22, 12.31], "O60": [3.87, 1.39, 0.31], "O61": [1.08, 1.97, 3.3], "O62": [2.77, 6.26, 7.77], "Y66": [4.72, 6.47, 3.61], "Y68": [0.49, 2.75, 10.89], "Y70": [6.08, 5.2, 9.95], "Y71": [1.77, -1.1, 5.6], "Y72": [1.71, 8.55, 9.24], "Y74": [0.67, 5.54, 8.65], "Y77": [10.55, 8.46, 7.4], "Y78": [8.53, 7.58, 10.38], "Y83": [4.31, 4.51, 6.83], "Y84": [-0.49, 4.9, 2.12], "Y86": [8.82, 4.48, -0.48], "Y87": [1.74, 1.97, 7.47], "Y88": [2.15, 7.19, 5.86], "Y89": [11.32, 8.0, 12.11], "Y90": [11.09, 2.5, 4.84], "Y91": [4.66, 7.66, 8.22], "Y92": [2.69, 5.92, 0.85], "Y94": [2.76, 8.94, 2.45], "Y96": [4.0, 2.45, 10.03], "Y98": [7.79, 6.58, 7.25], "Y101": [8.73, 2.11, 2.21], "Y102": [10.4, 5.61, 5.31], "Y104": [2.7, -0.41, 11.12], "Mg106": [3.28, 5.35, 9.54]}}]}